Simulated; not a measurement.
{"material": "Tl(0001) on Nb₂O₅(100) (B-type pentoxide structure)", "family": "metal films on oxides and halides", "design": {"metal": "Tl(0001)", "substrate": "Nb2O5(100)"}, "interface": "Tl(0001) on Nb₂O₅(100) (B-type pentoxide structure)", "metal_structure": "hcp", "model": "A clean film on a clean face, at 0 K. It is strained to a common cell with at least six of its atoms to a layer, and never to a smaller one or a multiple of that, even where the two lattices match, so it usually meets the face at many different sites. The work of adhesion is the work to part them, or twice the metal's surface energy if that is less. The contact angle follows from it by the Young–Dupré equation.", "method": "r²SCAN+rVV10 with PAW at 450 eV, in the DFT code. The learned potential PET-MAD searched for the face's reconstruction and the film's placing, and DFT relaxed the lowest that it found, with the ceramic's lower half held and the film's outer layers rigid. There is no dipole correction. Each material's crystal and surface energy, and an insulator's band edges, were calculated once beforehand, and aren't among this design's timed runs.", "check_against_measurements": {"summary": "The work of adhesion was compared with published wetting, mostly read at second hand (Harding 1970, Ogino 1973, Li 1992, Gladkikh 2015, and others). Nearly all is of liquid drops, whose works were divided by 0.78, the median ratio of the liquids' measured tensions to the calculated surface energies. On 46 pairs, changes were 0.73 J/m² off, against 0.84 for predicting none, but changes of substrate alone were no better than predicting none, and Fe, Co and Ni on silica came out about 1 J/m² too low. So the least change is supported only for a change of metal. A single contact angle, fitted to all pairs, does better, at 0.60. Pairs that reacted in the laboratory were left out, though some are allowed here, such as Ti on MgO. The angle was not scored, and the height and the barrier are unchecked. Three pairs that were found later, on Y₂O₃ and BaTiO₃, were missed by 0.4 to 0.6 J/m², and leave those figures nearly as they are. Only 16 of the listed crystals were compared, so the rest are unchecked, as are films of Sb, Bi and compounds.", "properties": {"work of adhesion": {"bar": "missed, with an error in a change of 0.73 J/m² where at most 0.45 was allowed, and 73% of signs right where 80% were needed", "least_change_taken_as_resolved": "0.8 J/m²"}}, "failed": {"a work of adhesion's change between two substrates": "an error in a change of 0.68 J/m², against a bar of 0.45 and 0.60 for predicting no change"}}, "warnings": ["A barrier below about 1 eV may be no barrier at all, since r²SCAN's Fermi level stops near its own conduction edge, which lies up to 0.8 eV below HSE06's.", "There is no Hubbard U, and no spin unless the metal is a magnet, so electrons that pass to the oxide's cations are poorly described."], "work_of_adhesion_J_per_m2": 0.52, "work_to_part_J_per_m2": 0.52, "work_to_part_before_sides_relax_J_per_m2": 0.65, "work_to_part_by_PET_MAD_J_per_m2": 0.43, "given_back_as_sides_relax_J_per_m2": {"film": 0.04, "ceramic": 0.09}, "contact_angle_degrees": 83, "metal_surface_energy_J_per_m2": 0.47, "ceramic_surface_energy_mean_of_both_faces_J_per_m2": 1.17, "first_layer_above_highest_ceramic_atom_angstrom": 2.52, "first_layer_to_nearest_ceramic_atom": {"Tl–O": {"least_angstrom": 2.7, "mean_angstrom": 3.02, "film_atoms": 10, "film_atoms_near_the_least": 7, "near_means_within_angstrom": 0.35}, "Tl–Nb": {"least_angstrom": 3.61, "mean_angstrom": 3.76, "film_atoms": 10, "film_atoms_near_the_least": 10, "near_means_within_angstrom": 0.35}}, "in_the_top_angstrom_of_a_cell_of_the_bare_face": "4 O and 2 Nb", "area_angstrom2": 108.0, "film_principal_strains": [0.0579, -0.0312], "angle_as_laid_between_film_shortest_in_plane_bond_and_face_shortest_repeat_degrees": 9.2, "k_mesh": [4, 2, 1], "electron_barrier_with_HSE06_edges_eV": 0.33, "ceramic_HSE06_gap_on_its_mesh_eV": 4.18, "barrier_range_over_the_middle_atoms_eV": 0.12, "barrier_definition": "The bulk's HSE06 conduction edge, lined up on the electrostatic potential at the slab's middle atoms, less the slab's r²SCAN+rVV10 Fermi level. The range is the span of those atoms' line-ups. That span is between single sites of a thin, relaxed slab, and isn't the mean's error. In 173 test designs the innermost atoms alone moved the mean by at most about 0.25 eV.", "bulk_HSE06_and_r2SCAN_edges_seconds_on_16_CPUs": 34, "crystals": ["Nb₂O₅ is indexed in C2/c, with a = 12.775 Å, b = 4.868 Å, c = 5.549 Å, β = 105.1°, as DFT relaxed it. It started from the Crystallography Open Database's entry 1528678, which PET-MAD relaxed first."], "structure_relaxed_by_PET_MAD": {"cell_angstrom": [[4.868, 5.549, 0.0], [-9.736, 11.097, 0.0], [0.0, 0.0, 33.492]], "elements": ["O", "O", "O", "O", "O", "O", "O", "O", "Nb", "Nb", "Nb", "Nb", "Nb", "Nb", "Nb", "Nb", "O", "O", "O", "O", "O", "O", "O", "O", "O", "O", "O", "O", "O", "O", "O", "O", "O", "O", "O", "O", "O", "O", "O", "O", "Nb", "Nb", "Nb", "Nb", "Nb", "Nb", "Nb", "Nb", "O", "O", "O", "O", "O", "O", "O", "O", "O", "O", "O", "O", "O", "O", "O", "O", "Nb", "Nb", "Nb", "Nb", "Nb", "Nb", "Nb", "Nb", "O", "O", "O", "O", "O", "O", "O", "O", "O", "O", "O", "O", "O", "O", "O", "O", "O", "O", "O", "O", "O", "O", "O", "O", "Nb", "Nb", "Nb", "Nb", "Nb", "Nb", "Nb", "Nb", "O", "O", "O", "O", "O", "O", "O", "O", "Tl", "Tl", "Tl", "Tl", "Tl", "Tl", "Tl", "Tl", "Tl", "Tl", "Tl", "Tl", "Tl", "Tl", "Tl", "Tl", "Tl", "Tl", "Tl", "Tl", "Tl", "Tl", "Tl", "Tl", "Tl", "Tl", "Tl", "Tl", "Tl", "Tl", "Tl", "Tl", "Tl", "Tl", "Tl", "Tl", "Tl", "Tl", "Tl", "Tl"], "positions_angstrom": [[-0.161, 9.005, 5.5], [-5.029, 9.005, 5.5], [-5.029, 14.554, 5.5], [-0.161, 3.456, 5.5], [-4.705, 6.231, 5.501], [-4.705, 11.78, 5.501], [0.163, 0.683, 5.501], [0.163, 6.231, 5.501], [-3.788, 10.16, 6.29], [-8.656, 10.16, 6.29], [1.08, 4.612, 6.29], [-3.788, 4.612, 6.29], [-1.082, 7.386, 6.291], [-5.95, 7.386, 6.291], [-5.95, 12.934, 6.291], [-1.082, 1.837, 6.291], [-2.546, 8.746, 6.31], [-7.414, 8.746, 6.31], [2.322, 3.198, 6.31], [-2.546, 3.198, 6.31], [-2.32, 5.971, 6.31], [-2.32, 11.52, 6.31], [-7.188, 11.52, 6.31], [2.548, 5.971, 6.31], [-0.503, 7.501, 8.089], [-5.371, 7.501, 8.089], [-5.371, 13.049, 8.089], [-0.503, 1.952, 8.089], [-4.365, 10.275, 8.088], [-4.365, 15.823, 8.088], [0.503, 4.726, 8.088], [0.503, 10.275, 8.088], [-2.711, 6.636, 9.42], [-2.711, 12.185, 9.42], [-7.579, 12.185, 9.42], [2.157, 6.636, 9.42], [-2.157, 9.411, 9.42], [-7.025, 9.411, 9.42], [2.711, 3.862, 9.42], [-2.157, 3.862, 9.42], [-1.182, 7.946, 9.815], [-6.05, 7.946, 9.815], [-6.05, 13.495, 9.815], [-1.182, 2.398, 9.815], [-3.686, 10.72, 9.814], [-8.554, 10.72, 9.814], [1.182, 5.172, 9.814], [-3.686, 5.172, 9.814], [-0.35, 6.066, 10.628], [-5.218, 6.066, 10.628], [-5.218, 11.615, 10.628], [-0.35, 0.518, 10.628], [-4.518, 8.84, 10.628], [-4.518, 14.389, 10.628], [0.35, 3.292, 10.628], [0.35, 8.84, 10.628], [-2.091, 7.777, 11.747], [-2.092, 13.328, 11.752], [-6.96, 13.322, 11.749], [2.776, 7.777, 11.75], [-2.778, 10.555, 11.748], [-7.646, 10.551, 11.752], [2.09, 5.005, 11.75], [-2.779, 5.004, 11.748], [-1.231, 5.881, 12.493], [-1.234, 11.434, 12.499], [-6.098, 11.429, 12.498], [3.634, 5.885, 12.503], [-3.637, 8.657, 12.495], [-3.638, 14.21, 12.506], [1.231, 3.107, 12.495], [1.229, 8.659, 12.498], [-0.277, 9.982, 12.953], [-5.144, 9.975, 12.954], [-5.145, 15.528, 12.951], [-0.277, 4.428, 12.951], [-4.59, 7.206, 12.954], [-4.597, 12.755, 12.95], [0.273, 1.655, 12.952], [0.274, 7.206, 12.952], [-2.928, 9.119, 14.289], [-7.833, 9.088, 14.321], [1.928, 3.544, 14.292], [-2.937, 3.553, 14.297], [-1.933, 6.332, 14.285], [-1.934, 11.89, 14.294], [-6.792, 11.857, 14.302], [2.94, 6.323, 14.304], [-4.739, 10.695, 16.139], [-4.746, 16.235, 16.07], [0.118, 5.149, 16.039], [0.126, 10.713, 16.042], [-0.136, 7.935, 16.061], [-5.006, 7.954, 16.043], [-4.975, 13.437, 16.104], [-0.134, 2.367, 16.081], [-3.49, 9.198, 16.038], [-3.56, 14.742, 16.061], [1.338, 3.634, 16.032], [1.353, 9.193, 16.04], [-1.333, 6.421, 16.023], [-1.312, 11.983, 16.026], [-6.225, 11.945, 16.05], [3.5, 6.422, 16.056], [-2.585, 7.668, 16.899], [-2.549, 13.192, 16.996], [-7.443, 13.188, 16.895], [2.277, 7.66, 16.909], [-2.288, 10.447, 16.923], [-7.157, 10.403, 16.948], [2.558, 4.872, 16.911], [-2.299, 4.896, 16.91], [5.642, 13.361, 19.659], [3.204, 10.476, 19.571], [-0.183, 11.131, 19.815], [2.254, 13.816, 19.6], [-1.254, 14.586, 19.036], [-4.618, 15.08, 19.819], [1.288, 17.29, 18.977], [-2.242, 17.97, 19.628], [4.197, 7.315, 19.768], [6.67, 10.207, 19.625], [7.545, 11.723, 22.546], [5.142, 8.927, 22.543], [1.682, 9.498, 22.526], [4.12, 12.236, 22.518], [0.708, 12.844, 22.543], [-2.641, 13.336, 22.33], [3.12, 15.577, 22.516], [-0.231, 16.137, 22.382], [-3.617, 16.691, 22.549], [-1.188, 19.459, 22.563], [5.91, 13.164, 25.234], [3.476, 10.39, 25.234], [0.068, 10.945, 25.234], [2.502, 13.719, 25.234], [-0.906, 14.274, 25.234], [-4.313, 14.829, 25.234], [1.528, 17.048, 25.234], [-1.879, 17.603, 25.234], [4.449, 7.061, 25.234], [6.884, 9.835, 25.234], [7.37, 11.87, 27.992], [4.936, 9.095, 27.992], [1.528, 9.65, 27.992], [3.963, 12.425, 27.992], [0.555, 12.98, 27.992], [-2.853, 13.534, 27.992], [2.989, 15.754, 27.992], [-0.419, 16.309, 27.992], [-3.826, 16.864, 27.992], [-1.392, 19.638, 27.992]]}, "structure_relaxed_by_DFT": {"cell_angstrom": [[4.868, 5.549, 0.0], [-9.736, 11.097, 0.0], [0.0, 0.0, 33.492]], "elements": ["O", "O", "O", "O", "O", "O", "O", "O", "Nb", "Nb", "Nb", "Nb", "Nb", "Nb", "Nb", "Nb", "O", "O", "O", "O", "O", "O", "O", "O", "O", "O", "O", "O", "O", "O", "O", "O", "O", "O", "O", "O", "O", "O", "O", "O", "Nb", "Nb", "Nb", "Nb", "Nb", "Nb", "Nb", "Nb", "O", "O", "O", "O", "O", "O", "O", "O", "O", "O", "O", "O", "O", "O", "O", "O", "Nb", "Nb", "Nb", "Nb", "Nb", "Nb", "Nb", "Nb", "O", "O", "O", "O", "O", "O", "O", "O", "O", "O", "O", "O", "O", "O", "O", "O", "O", "O", "O", "O", "O", "O", "O", "O", "Nb", "Nb", "Nb", "Nb", "Nb", "Nb", "Nb", "Nb", "O", "O", "O", "O", "O", "O", "O", "O", "Tl", "Tl", "Tl", "Tl", "Tl", "Tl", "Tl", "Tl", "Tl", "Tl", "Tl", "Tl", "Tl", "Tl", "Tl", "Tl", "Tl", "Tl", "Tl", "Tl", "Tl", "Tl", "Tl", "Tl", "Tl", "Tl", "Tl", "Tl", "Tl", "Tl", "Tl", "Tl", "Tl", "Tl", "Tl", "Tl", "Tl", "Tl", "Tl", "Tl"], "positions_angstrom": [[-0.161, 9.005, 5.5], [-5.029, 9.005, 5.5], [-5.029, 14.554, 5.5], [-0.161, 3.456, 5.5], [-4.705, 6.231, 5.501], [-4.705, 11.78, 5.501], [0.163, 0.683, 5.501], [0.163, 6.231, 5.501], [-3.788, 10.16, 6.29], [-8.656, 10.16, 6.29], [1.08, 4.612, 6.29], [-3.788, 4.612, 6.29], [-1.082, 7.386, 6.291], [-5.95, 7.386, 6.291], [-5.95, 12.934, 6.291], [-1.082, 1.837, 6.291], [-2.546, 8.746, 6.31], [-7.414, 8.746, 6.31], [2.322, 3.198, 6.31], [-2.546, 3.198, 6.31], [-2.32, 5.971, 6.31], [-2.32, 11.52, 6.31], [-7.188, 11.52, 6.31], [2.548, 5.971, 6.31], [-0.503, 7.501, 8.089], [-5.371, 7.501, 8.089], [-5.371, 13.049, 8.089], [-0.503, 1.952, 8.089], [-4.365, 10.275, 8.088], [-4.365, 15.823, 8.088], [0.503, 4.726, 8.088], [0.503, 10.275, 8.088], [-2.711, 6.636, 9.42], [-2.711, 12.185, 9.42], [-7.579, 12.185, 9.42], [2.157, 6.636, 9.42], [-2.157, 9.411, 9.42], [-7.025, 9.411, 9.42], [2.711, 3.862, 9.42], [-2.157, 3.862, 9.42], [-1.182, 7.946, 9.815], [-6.05, 7.946, 9.815], [-6.05, 13.495, 9.815], [-1.182, 2.398, 9.815], [-3.686, 10.72, 9.814], [-8.554, 10.72, 9.814], [1.182, 5.172, 9.814], [-3.686, 5.172, 9.814], [-0.35, 6.066, 10.628], [-5.218, 6.066, 10.628], [-5.218, 11.615, 10.628], [-0.35, 0.518, 10.628], [-4.518, 8.84, 10.628], [-4.518, 14.389, 10.628], [0.35, 3.292, 10.628], [0.35, 8.84, 10.628], [-2.088, 7.791, 11.72], [-2.089, 13.342, 11.728], [-6.959, 13.339, 11.725], [2.778, 7.791, 11.725], [-2.778, 10.567, 11.723], [-7.646, 10.564, 11.727], [2.089, 5.017, 11.726], [-2.778, 5.017, 11.722], [-1.242, 5.922, 12.516], [-1.245, 11.473, 12.522], [-6.109, 11.471, 12.524], [3.623, 5.925, 12.528], [-3.624, 8.696, 12.519], [-3.623, 14.25, 12.532], [1.243, 3.147, 12.519], [1.242, 8.698, 12.522], [-0.261, 10.009, 12.936], [-5.129, 10.004, 12.937], [-5.131, 15.556, 12.937], [-0.263, 4.458, 12.935], [-4.601, 7.231, 12.937], [-4.607, 12.782, 12.935], [0.259, 1.684, 12.935], [0.264, 7.232, 12.937], [-2.907, 9.102, 14.281], [-7.819, 9.078, 14.321], [1.925, 3.532, 14.301], [-2.924, 3.551, 14.293], [-1.933, 6.323, 14.291], [-1.931, 11.875, 14.298], [-6.802, 11.858, 14.302], [2.935, 6.307, 14.312], [-4.742, 10.651, 16.049], [-4.742, 16.206, 16.079], [0.117, 5.112, 16.068], [0.119, 10.662, 16.071], [-0.114, 7.896, 16.056], [-4.975, 7.898, 16.047], [-4.962, 13.406, 16.103], [-0.126, 2.331, 16.09], [-3.496, 9.212, 16.043], [-3.542, 14.733, 16.086], [1.322, 3.621, 16.057], [1.357, 9.207, 16.055], [-1.324, 6.433, 16.044], [-1.316, 11.988, 16.053], [-6.218, 11.945, 16.066], [3.503, 6.4, 16.082], [-2.578, 7.621, 16.89], [-2.546, 13.161, 16.955], [-7.444, 13.166, 16.894], [2.275, 7.626, 16.903], [-2.287, 10.405, 16.909], [-7.133, 10.378, 16.926], [2.574, 4.841, 16.909], [-2.28, 4.852, 16.902], [5.729, 13.197, 19.433], [3.277, 10.404, 19.512], [-0.115, 10.972, 19.536], [2.306, 13.725, 19.53], [-1.127, 14.483, 19.188], [-4.495, 15.056, 19.602], [1.387, 17.234, 19.235], [-2.058, 17.849, 19.588], [4.341, 7.257, 19.565], [6.79, 10.059, 19.582], [7.425, 11.904, 22.298], [4.988, 9.067, 22.316], [1.532, 9.63, 22.286], [4.005, 12.387, 22.296], [0.531, 12.957, 22.272], [-2.78, 13.485, 22.199], [2.984, 15.733, 22.262], [-0.35, 16.259, 22.234], [-3.772, 16.838, 22.314], [-1.307, 19.637, 22.329], [5.921, 13.173, 24.894], [3.487, 10.398, 24.894], [0.079, 10.953, 24.894], [2.513, 13.728, 24.894], [-0.895, 14.283, 24.894], [-4.302, 14.837, 24.894], [1.539, 17.057, 24.894], [-1.868, 17.612, 24.894], [4.46, 7.069, 24.894], [6.894, 9.844, 24.894], [7.381, 11.878, 27.653], [4.947, 9.104, 27.653], [1.539, 9.659, 27.653], [3.973, 12.433, 27.653], [0.566, 12.988, 27.653], [-2.842, 13.543, 27.653], [3.0, 15.762, 27.653], [-0.408, 16.317, 27.653], [-3.816, 16.872, 27.653], [-1.382, 19.646, 27.653]]}, "run_times": ["search of a film's placings with PET-MAD (152 atoms): 110 s on 16 vCPUs (AMD EPYC).", "r²SCAN+rVV10 relaxation of a slab, 5 runs (40 to 152 atoms): 77 to 1,276 s each on 16 vCPUs (AMD EPYC, Intel Xeon).", "r²SCAN+rVV10 levels of a slab (152 atoms): 121 s on 16 vCPUs (AMD EPYC)."]}